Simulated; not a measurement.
{"formula": "Ba3Mg2In2", "space_group": "Pbcm", "property": "relaxed structure and formation energy", "method": {"name": "r²SCAN", "program": "dft", "known_error": "On alloys and other crystals with few anions or none in our tests, it missed measured formation enthalpies by 0.05 eV per atom and volumes by 1.5% on average. Its competing phases and elements may have used any of our builds. Put on one zero, their energies agreed within 0.13 meV per atom in nine of ten, but about one magnetic run in fifty ended in another state."}, "notes": ["The hull is built from a list of measured and predicted phases of these elements, in the same method. Most of those were relaxed by a learned potential and then loosely by DFT, which in a few left the potential's cell as it was.", "The states at the Fermi level are averaged over about 0.1 eV.", "A label such as Ba1 counts that element's sites, in the structure's order.", "The formation energy is relative to bcc Ba, hcp Mg and tetragonal In.", "Our list of phases has no other structure of this formula, so none was compared."], "caution": "Some of these results are doubtful; see the notes after them.", "structure": {"cell": {"a": 7.004, "b": 9.415, "c": 15.957}, "sites": [["Ba", "4d", 0.1622, 0.2455, 0.25], ["Ba", "8e", 0.3924, 0.611, 0.606], ["Mg", "8e", 0.1046, 0.5393, 0.0857], ["In", "4c", 0.151, 0.25, 0], ["In", "4d", 0.3168, 0.6059, 0.25]], "relaxed_in": "r²SCAN", "before_relaxation": {"source": "a calculated one from the Alexandria database", "space_group": "Pbcm", "cell": {"a": 7.021, "b": 9.405, "c": 16.044}, "sites": [["Ba", "4d", 0.1588, 0.2488, 0.25], ["Ba", "8e", 0.3914, 0.6065, 0.6064], ["Mg", "8e", 0.1043, 0.5426, 0.0853], ["In", "4c", 0.16, 0.25, 0], ["In", "4d", 0.3196, 0.6109, 0.25]]}}, "values": {"formation_energy_eV_per_atom": -0.368, "energy_above_hull_meV_per_atom": 35, "cohesive_energy_eV_per_atom": 2.41, "band_gap_eV": 0.0, "states_at_fermi_level_per_eV_per_atom": 0.38, "unenhanced_sommerfeld_coefficient_mJ_per_K2_per_mol_of_atoms": 0.9, "density_g_per_cm3": 4.36, "volume_Å3_per_atom": 37.58, "magnetic_order": "ferrimagnetic", "kind_of_order_is_decided_in_this_method": true, "net_moment_μB_per_formula_unit": 0.01, "dimensions_of_bonding": 3, "is_polar": false, "nearest_neighbours_Å": {"Mg–In": 3.0, "Ba–In": 3.56}, "neighbours": {"Ba1": "5 In at 3.56 to 3.99 Å, 4 Mg (2 at 3.76 and 2 at 3.83 Å) and 4 Ba (2 at 4.10 and 2 at 4.38 Å)", "Ba2": "5 In at 3.56 to 4.37 Å, 4 Mg at 3.73 to 3.87 Å and 4 Ba at 4.10 to 4.38 Å", "Mg": "3 In (1 at 3.00, 1 at 3.06 and 1 at 3.08 Å), 1 Mg at 3.19 Å and 6 Ba at 3.73 to 3.87 Å", "In1": "4 Mg (2 at 3.00 and 2 at 3.06 Å) and 6 Ba (2 at 3.85, 2 at 3.99 and 2 at 4.16 Å)", "In2": "2 Mg at 3.08 Å (117° apart) and 7 Ba at 3.56 to 3.88 Å"}, "lowest_mixture_of_other_formulas": [{"formula": "Ba2MgIn", "space_group": "Cmcm", "share_of_atoms": 0.571, "formation_energy_eV_per_atom": -0.375, "structure_is_from": "Alexandria"}, {"formula": "BaMgIn", "space_group": "P4/nmm", "share_of_atoms": 0.429, "formation_energy_eV_per_atom": -0.439, "structure_is_from": "Alexandria"}], "energy_above_that_mixture_meV_per_atom": 35}, "notes_on_the_results": {"notes": ["DFT reaches this structure both by itself and after a learned potential has taken the relaxation's first steps. No distortion of lower symmetry was looked for, except any that an order of spins or orbitals brings, so the crystal may be unstable against one.", "DFT often gives a metal weak moments that the real one lacks, so this one's may not be real."]}, "run_times": {"relaxation_and_ground_state": ["The learned potential PET-MAD, first guess at the structure, which DFT may not use (28 atoms): 7 s on 4 vCPUs (AMD EPYC).", "r²SCAN single point, 13 runs: from 13 s (28 atoms, 36 k-points, light settings) to 2.5 min (28 atoms, 36 k-points, spin-polarised, light settings) on 16 vCPUs (Intel Xeon), summing to 15 min.", "r²SCAN relaxation, 5 runs (28 atoms): from 27 s (108 k-points, 2 steps) to 3.4 min (40 k-points, spin-polarised, 6 steps) on 16 vCPUs (Intel Xeon), summing to 8.3 min.", "r²SCAN single point with band energies, 5 runs (28 atoms, 108 k-points, spin-polarised): from 2.6 min (bands at 15 k-points) to 6.3 min (bands at 78 k-points) on 16 vCPUs (Intel Xeon), summing to 20 min.", "Together these used 11 vCPU-hours."]}}